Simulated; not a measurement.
{"formula": "La3Sb5O12", "space_group": "I-43m", "property": "Bader charges", "method": {"name": "r²SCAN, with Bader's analysis of the density", "program": "our DFT code", "known_error": "In our tests on over 100 crystals, our DFT code's and VASP's mean charges of an element differed by 0.01 e in the median, and by about 0.3 e at most, in perchlorates, where our DFT code's match a calculation with all the electrons."}, "notes": ["A Bader charge is not an oxidation state: in a salt it's usually smaller, and in an alloy it also counts how the atoms share the space.", "Our own script averages the atoms' charges, and gives any maximum of the density on a bond between two like atoms of a non-metal or metalloid to those atoms.", "The values leave out spin–orbit coupling.", "The remaining notes are on the crystal's structure and ground state.", "The gap in r²SCAN is typically 20 to 30% too narrow, by our tests."], "structure": {"cell": {"a": 11.192}, "sites": [["La", "12d", 0.25, 0.5, 0], ["Sb", "8c", 0.2495, 0.2495, 0.2495], ["Sb", "12e", 0.2798, 0, 0], ["O", "24g", 0.0965, 0.0965, 0.3894], ["O", "24g", 0.1372, 0.1372, 0.6693]], "relaxed_in": "r²SCAN", "starting_structure": "a calculated one from the Materials Project"}, "values": {"mean_charges_e": {"La": 2.21, "Sb": 1.89, "O": -1.34}, "mean_basin_volumes_Å3": {"La": 18.4, "Sb": 23.3, "O": 14.9}}, "ground_state": {"method": "r²SCAN", "program": "our DFT code", "energy_above_hull_meV_per_atom": 0, "magnetic_order": "none"}, "run_times": {"this_property": ["Our DFT code, r²SCAN single point with Bader charges (40 atoms, 4×4×4 k-mesh): 77 s on 4 vCPUs (AMD EPYC)."]}}